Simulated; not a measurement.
{"formula": "ZrNi2Zn20", "space_group": "Fd-3m", "property": "dilute substitutional solute", "of": {"solute": "Cu"}, "method": {"name": "r²SCAN supercell, relaxed in a fixed cell and corrected for its strain", "program": "dft", "known_error": "In pure non-magnetic metals, plain r²SCAN missed 22 measured heats of solution by 0.13 eV on average and up to 0.5, 32 changes of volume by 0.6 Å³ and up to 3.8, with transition metals' the worst, and 18 bindings with a vacancy by 0.07 eV and up to 0.2, and all three heats at saturation were 0.3 to 0.7 eV too high; no compound was checked."}, "notes": ["One atom of Cu took the place of one of Ni or Zn or Zr in a supercell of 92 atoms that repeats every 9.7 Å, and the atoms were relaxed in the fixed cell. Each of five unlike sites was calculated.", "An element's sites are numbered in the order in which the structure lists them."], "caution": "Some of these results are doubtful; see the notes after them.", "values": {"replaces": "Ni", "heat_of_solution_from_its_element_eV": -0.49, "chemical_potential_of_the_replaced_atom_for_that_heat_from_its_element_eV": -1.3, "replaces_at_saturation": "Zn", "site_at_saturation": ["Zn", "96g", 0.0601, 0.0601, 0.3235], "heat_of_solution_at_saturation_eV": -0.05, "change_of_volume_Å3_per_solute_atom": 2.7}, "structure": {"origin_choice": 2, "cell": {"a": 13.714}, "sites": [["Zr", "8a", 0.125, 0.125, 0.125], ["Ni", "16d", 0.5, 0.5, 0.5], ["Zn", "16c", 0, 0, 0], ["Zn", "48f", 0.4881, 0.125, 0.125], ["Zn", "96g", 0.0601, 0.0601, 0.3235]], "relaxed_in": "r²SCAN", "starting_structure": "a calculated one from the Materials Project"}, "ground_state": {"method": "r²SCAN", "program": "dft", "energy_above_hull_meV_per_atom": 0, "magnetic_order": "none"}, "notes_on_the_results": {"notes": ["Its heat of solution on Ni is −0.49 eV, counted from fcc Cu (space group Fm-3m), so dissolving it gives off heat. That is for the growth of the host that favours the solute most, with a chemical potential, counted from the element at 0 K, of −1.30 eV for Ni, in equilibrium with elemental Zn and solid ZrZn₁₂ from Alexandria. The heat would be −0.16 eV on Zn3, −0.14 eV on Zn2, 0.11 eV on Zn1 and 0.84 eV on Zr, in the growth that favours each. So those differences needn't be site preferences. The Cu prefers the site of Ni to that of Zn3 by 0.48 eV where the host is grown poorest in Ni, the site of Zn3 to that of Ni by 0.57 eV where it is poorest in Zn, and the site of Ni to that of Zn3 by 0.27 eV where it is poorest in Zr. At saturation the heat on Zn3 is −0.05 eV, with chemical potentials, counted from the elements at 0 K, of −0.10 eV for Cu and −0.14 eV for Zn, in equilibrium with solid Cu₅Zn₈ from the Materials Project, solid ZrCu₄Zn₈ from Alexandria and solid Ni₁₆Zn₅₃ from the Materials Project. That heat depends on how stable solid ZrCu₄Zn₈ really is, for which only a predicted structure was used. With little or no cost even then, it may dissolve far beyond the dilute limit, or form a compound that isn't listed.", "With the Cu on Ni, relaxing moves the nearest atoms: 12 Zn by 0.02 Å outwards on average. The Cu stays on the site, and as nearest neighbours has 12 Zn at 2.44 to 2.72 Å. By the cell's stress and the host's bulk modulus, each atom of Cu would swell the crystal by 2.7 Å³, or 19% of a mean atom's volume. The Cu has next to no moment.", "On Zn3 the Cu would change the volume by −2.4 Å³, and has 10 Zn at 2.48 to 2.85 Å, 1 Ni at 2.73 Å and 1 Zr at 3.02 Å. On Zn2 it would change the volume by −2.4 Å³, and has 2 Ni at 2.46 Å and 10 Zn at 2.54 to 2.66 Å. On Zn1 it would change the volume by −2.3 Å³, and has 12 Zn at 2.87 Å and 2 Zr at 2.98 Å. On Zr it would change the volume by −1.5 Å³, ends 0.67 Å off the site, and has 9 Zn at 2.53 to 2.91 Å.", "No site between the atoms was calculated. Each cell was relaxed again after the Cu had been pushed 0.3 Å off its place, so that no symmetry could hold it. That lowered the cell's energy by 0.10 eV for the lone Cu on Zr, and the results above are for that form. A lower form may still have been missed. Zero-point motion and the entropy of vibrations are left out."]}, "run_times": {"this_property": ["Choice of a supercell: 1 s on 16 vCPUs (AMD EPYC).", "r²SCAN single point, 15 runs: from 20 s (46 atoms, 6×6×6 k-mesh) to 15 min (92 atoms, 108 k-points) on 16 vCPUs, summing to 56 min.", "r²SCAN relaxation in a fixed cell, 16 runs (92 atoms, 18 k-points): from 39 s (4 steps) to 5.3 min (6 steps) on 16 vCPUs, summing to 35 min.", "Together these used 24 vCPU-hours.", "Its runs, timed or not, include those on the perfect crystal, but not any shared ones behind its elements' energies and its competing phases."]}}